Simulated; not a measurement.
{"formula": "Sr4ZnGa", "space_group": "P-1", "property": "electric field gradients and quadrupole couplings", "method": {"name": "r²SCAN", "program": "dft", "known_error": "In our tests on 74 crystals, none a known magnet or with a U, 83 quadrupole couplings lay typically 10% from the measured ones, but small ones can be far off, and in four salts with nearly degenerate d orbitals Fe's Mössbauer splittings were mostly 1.6 to 3 times too large."}, "notes": ["The gradients are for atoms at rest. Vzz is the tensor's principal value of largest size. A coupling is the size of eQVzz/h, for the isotope's tabulated quadrupole moment Q (Stone, IAEA, INDC(NDS)-0833, 2021). A site's number counts its element's sites in the structure's order.", "The gradients are those of the magnetic state, whose order, uneven filling of the orbitals or slight distortion can give a site a gradient or an asymmetry that the structure's symmetry forbids. Where it makes a site's atoms differ, the largest is given. An NQR line leaves out the hyperfine field of that order, which would split it.", "The remaining notes are on the crystal's structure and ground state.", "r²SCAN can give a metal moments that are too large, or that the real one lacks, and can choose the wrong order."], "caution": "Some of these results are doubtful; see the notes after them.", "values": {"sites": {"Sr1": {"Vzz_1e21_V_per_m2": -3.99, "asymmetry": 0.85, "isotope": "87Sr", "quadrupole_coupling_size_MHz": 29.4, "highest_NQR_line_MHz": 4.6}, "Sr2": {"Vzz_1e21_V_per_m2": 4.23, "asymmetry": 0.87, "isotope": "87Sr", "quadrupole_coupling_size_MHz": 31.2, "highest_NQR_line_MHz": 4.87}, "Sr3": {"Vzz_1e21_V_per_m2": 3.87, "asymmetry": 0.76, "isotope": "87Sr", "quadrupole_coupling_size_MHz": 28.5, "highest_NQR_line_MHz": 4.52}, "Sr4": {"Vzz_1e21_V_per_m2": -5.21, "asymmetry": 0.59, "isotope": "87Sr", "quadrupole_coupling_size_MHz": 38.4, "highest_NQR_line_MHz": 6.21}, "Zn": {"Vzz_1e21_V_per_m2": -2.55, "asymmetry": 0.77, "isotope": "67Zn", "quadrupole_coupling_size_MHz": 7.53, "highest_NQR_line_MHz": 2.07}, "Ga": {"Vzz_1e21_V_per_m2": -4.14, "asymmetry": 0.67, "Vzz_axis": "at 82° to its shortest bond (to Sr)", "isotope": "69Ga", "quadrupole_coupling_size_MHz": 17.1, "highest_NQR_line_MHz": 9.19}}}, "structure": {"cell": {"a": 7.172, "b": 8.595, "c": 8.659, "alpha": 111.07, "beta": 98.04, "gamma": 105}, "sites": [["Sr", "2i", 0.0122, 0.3466, 0.2634], ["Sr", "2i", 0.2012, 0.8771, 0.3292], ["Sr", "2i", 0.3708, 0.1511, 0.9558], ["Sr", "2i", 0.4113, 0.4092, 0.6686], ["Zn", "2i", 0.1794, 0.4942, 0.9931], ["Ga", "2i", 0.4077, 0.7868, 0.6496]], "relaxed_in": "r²SCAN", "starting_structure": "a calculated one from the Alexandria database"}, "ground_state": {"method": "r²SCAN", "program": "dft", "energy_above_hull_meV_per_atom": 41, "magnetic_order": "antiferromagnetic"}, "notes_on_the_results": {"notes": ["At Sr1, Sr2, Sr3, Sr4 and Zn, a coarser mesh of k-points may change the gradient by up to a quarter, or by 0.04 × 10²¹ V/m² where it is small.", "Where the asymmetry is near 1, Vzz's sign and axis say little.", "The remaining notes are on the crystal's structure and ground state.", "The crystal's relaxation began in space group C2/c with 12 atoms in the primitive cell, and didn't keep that symmetry.", "Another structure of this formula, one from Alexandria in space group P4/mmm, lies 22 meV per atom below the crystal.", "Against the structure on which the magnetic orders were first compared, the lowest one's relaxation strains the crystal by up to 8.0% and shifts atoms by up to 0.50 Å."]}, "run_times": {"this_property": ["r²SCAN single point with electric field gradients, with its SCF unconverged, 3 runs (24 atoms, spin-polarised): from 16 min (112 k-points) to 49 min (210 k-points) on 16 vCPUs (Intel Xeon), summing to 93 min.", "r²SCAN single point with electric field gradients, 2 runs (24 atoms, spin-polarised): 21 min (112 k-points) and 21 min (210 k-points) on 32 vCPUs (Intel Xeon).", "r²SCAN single point (24 atoms, 128 k-points, spin-polarised): 24 min on 32 vCPUs (Intel Xeon).", "Together these used 60 vCPU-hours."]}}